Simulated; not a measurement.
{"formula": "C10H16N10OS2", "space_group": "P-1", "property": "orbital make-up of the electronic states", "method": {"name": "r²SCAN+rVV10, with Löwdin's projections of the states", "program": "our DFT code", "known_error": "In our tests on 61 crystals, our DFT code and VASP agreed within 0.05 eV on a centre and 1 point on a share nine times in ten, but another choice of orbitals often changes a share by 10 to 60% of itself, and typically moves a centre by 0.1 eV, or by 0.3 for an early metal's d and 0.7 for a metal's p."}, "notes": ["Our DFT code projects the states on free atoms' orbitals, made orthogonal by Löwdin's method, and our own script averages over energy, so counts and shares are approximate.", "A shell's centre is the mean energy of the middle 80% of its filled states, over all its element's atoms, and its marks are the means around their 10% and 90% points. Its count includes its share of the bonds, so a formally empty shell has one too.", "Energies are from the valence-band top, and states are counted down to −12 eV. A shell may have gaps between its marks, so its centre is a mean and needn't be a level. Weight in a distant band can pull a mark far out, and the centre too.", "The shares of the highest filled and the lowest empty state are means over any states that are degenerate with them. Those within 0.3 eV can differ, since a flatter band nearby can outweigh that state.", "The rest of the states lies in shells that aren't named, such as most elements' outer s, or in no orbital, as between the atoms.", "The remaining notes are on the crystal's structure and ground state.", "In a crystal of molecules, the gap in r²SCAN+rVV10 was typically 35 to 45% narrower than by G₀W₀ in our tests."], "caution": "Some of these results are doubtful; see the notes after them.", "structure": {"cell": {"a": 7.68, "b": 7.804, "c": 15.086, "alpha": 82.31, "beta": 90.31, "gamma": 60.96}, "sites": [["C", "2i", 0.0304, 0.2338, 0.0044], ["C", "2i", 0.08, 0.3868, 0.3373], ["C", "2i", 0.1082, 0.7136, 0.9277], ["C", "2i", 0.1774, 0.243, 0.8846], ["C", "2i", 0.1364, 0.2078, 0.3906], ["C", "2i", 0.1791, 0.9225, 0.7209], ["C", "2i", 0.2172, 0.3919, 0.4605], ["C", "2i", 0.295, 0.0581, 0.9341], ["C", "2i", 0.2963, 0.4503, 0.5296], ["C", "2i", 0.4588, 0.7438, 0.2553], ["H", "2i", 0.0068, 0.7824, 0.3334], ["H", "2i", 0.0101, 0.4359, 0.2698], ["H", "2i", 0.0657, 0.8674, 0.232], ["H", "2i", 0.123, 0.0808, 0.3799], ["H", "2i", 0.2031, 0.3011, 0.8201], ["H", "2i", 0.2408, 0.5668, 0.9398], ["H", "2i", 0.2471, 0.9392, 0.0613], ["H", "2i", 0.1927, 0.4132, 0.1128], ["H", "2i", 0.273, 0.1079, 0.5247], ["H", "2i", 0.2721, 0.6018, 0.5198], ["H", "2i", 0.3332, 0.6515, 0.8031], ["H", "2i", 0.3603, 0.3327, 0.1882], ["H", "2i", 0.4327, 0.9315, 0.9217], ["H", "2i", 0.3643, 0.0333, 0.1971], ["H", "2i", 0.4329, 0.5255, 0.6614], ["H", "2i", 0.4855, 0.9603, 0.3039], ["O", "2i", 0.3128, 0.2892, 0.141], ["N", "2i", 0.0197, 0.1003, 0.7149], ["N", "2i", -0.0138, 0.6489, 0.0716], ["N", "2i", 0.0702, 0.8404, 0.8563], ["N", "2i", 0.1287, 0.5013, 0.3814], ["N", "2i", 0.1993, 0.0553, 0.0094], ["N", "2i", 0.2046, 0.7875, 0.7935], ["N", "2i", 0.2235, 0.2133, 0.4683], ["N", "2i", 0.3878, 0.3234, 0.6008], ["N", "2i", 0.4525, 0.3837, 0.6673], ["N", "2i", 0.4338, 0.9247, 0.251], ["S", "2i", 0.3511, 0.8512, 0.6432], ["S", "2i", 0.3875, 0.6621, 0.1706]], "relaxed_in": "r²SCAN+rVV10", "starting_structure": "a measured one from the Crystallography Open Database"}, "values": {"filled_shells": {"C 2p": {"electrons_per_atom": 2.5, "centre_eV": -5.79, "lower_mark_eV": -10.1, "upper_mark_eV": -1.2}, "H 1s": {"electrons_per_atom": 0.6, "centre_eV": -7.69, "lower_mark_eV": -11.0, "upper_mark_eV": -4.0}, "O 2p": {"electrons_per_atom": 5.0, "centre_eV": -4.12, "lower_mark_eV": -7.7, "upper_mark_eV": -1.9}, "N 2p": {"electrons_per_atom": 3.6, "centre_eV": -5.66, "lower_mark_eV": -10.6, "upper_mark_eV": -1.6}, "S 3p": {"electrons_per_atom": 4.4, "centre_eV": -1.77, "lower_mark_eV": -5.1, "upper_mark_eV": -0.5}}, "shares_within_0.3_eV_of_the_valence_band_top_percent": {"C 2p": 49, "N 2p": 33, "S 3p": 16, "the rest": 1}, "shares_within_0.3_eV_of_the_conduction_band_bottom_percent": {"C 2p": 45, "N 2p": 45, "S 3p": 5, "H 1s": 1, "the rest": 5}, "shares_of_the_highest_filled_state_percent": {"C 2p": 56, "N 2p": 31, "S 3p": 11, "the rest": 1}, "shares_of_the_lowest_empty_state_percent": {"N 2p": 45, "C 2p": 43, "S 3p": 5, "H 1s": 1, "the rest": 5}}, "ground_state": {"method": "r²SCAN+rVV10", "program": "our DFT code", "energy_above_hull_meV_per_atom": 176, "magnetic_order": "none"}, "notes_on_the_results": {"notes": ["What a shell has below the lowest energy that is counted, as in the 2s bands of N, O and F, is left out, so its count can be short. That limit may run through a band here, so the marks and centres of C 2p, H 1s and N 2p may depend on it.", "The remaining notes are on the crystal's structure and ground state.", "Its volume ends 7% smaller than in the measured structure from which it began. The calculation leaves out thermal and zero-point expansion."]}, "run_times": {"this_property": ["Our DFT code, r²SCAN+rVV10 single point with density of states (78 atoms, 48 k-points, 324-point k-mesh for the density of states): 7.6 min on 16 vCPUs (Intel Xeon)."]}}